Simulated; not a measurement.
{"formula": "CaF2", "space_group": "P6_3/mmc", "property": "phonon spectrum", "method": {"name": "harmonic phonons by finite displacements in r²SCAN", "program": "Our DFT code for the forces and phonopy 4.13 for the interpolation, with our own scripts for the force constants and sums", "known_error": "In our tests of r²SCAN, 11 of 136 crystals with a measured structure had an imaginary mode, and in 7 crystals whose lowest mode was at 20i to 73i cm⁻¹, VASP's lay within 9 cm⁻¹ of it."}, "notes": ["The force constants are from frozen waves at 12 distinct wavevectors, on a superlattice that is at least 15 Å across.", "The LO–TO splitting is from Born charges and ε∞ found by perturbation theory in our DFT code with r²SCAN.", "The optical frequencies at Γ are without the shift of the longitudinal modes.", "The zone's boundary is listed only where a wave doubles the cell.", "The dispersion's lines are in the reciprocal axes of the conventional cell, and run from Γ up to the wave that doubles the primitive cell. A point with * is interpolated, which is least sure for the lowest branches, and can make a real mode imaginary. At ζ = 0 the longitudinal modes have their shift for that direction.", "A negative frequency is an imaginary one.", "The remaining notes are on the crystal's structure and ground state.", "The gap of a halide in r²SCAN is typically 25 to 35% too narrow, by our tests."], "caution": "Some of these results are doubtful; see the notes after them.", "values": {"has_imaginary_modes": true, "most_imaginary_frequency_cm-1": -194, "most_imaginary_at": "M", "highest_frequency_cm-1": 542, "optical_frequencies_at_gamma_cm-1": [-127, 85, 150, 150, 174, 174, 186, 186, 242, 298, 338, 405, 405, 426, 426], "highest_longitudinal_frequency_at_gamma_cm-1": 542, "frequencies_at_zone_boundary_cm-1": {"M": [-194, -113, -59, 107, 115, 182, 184, 188, 193, 209, 253, 317, 339, 346, 403, 419, 422, 451], "L": [-133, -133, -61, -61, 93, 93, 218, 218, 232, 232, 268, 268, 354, 354, 411, 411, 431, 431], "A": [90, 90, 101, 101, 101, 101, 181, 181, 181, 181, 258, 258, 355, 355, 416, 416, 416, 416]}, "dispersion_cm-1": {"(ζ, 0, 0)": {"ζ = 0": [-127, 0, 0, 0, 85, 150, 150, 174, 186, 186, 242, 298, 328, 338, 405, 405, 426, 542], "ζ = 1/8*": [-122, -43, -26, 50, 68, 129, 182, 185, 187, 198, 239, 300, 307, 329, 405, 420, 425, 534], "ζ = 1/4": [-133, -100, -81, 93, 113, 130, 171, 189, 227, 230, 245, 263, 307, 327, 404, 423, 433, 509], "ζ = 3/8*": [-178, -105, -78, 108, 122, 159, 171, 192, 212, 223, 246, 310, 314, 335, 403, 420, 428, 474], "ζ = 1/2": [-194, -113, -59, 107, 115, 182, 184, 188, 193, 209, 253, 317, 339, 346, 403, 419, 422, 451]}, "(ζ, ζ, 0)": {"ζ = 0": [-127, 0, 0, 0, 85, 150, 150, 174, 186, 186, 242, 298, 328, 338, 405, 405, 426, 542], "ζ = 1/6*": [-135, -105, -18, 76, 109, 113, 161, 189, 234, 238, 256, 288, 296, 307, 411, 418, 436, 498], "ζ = 1/4": [-164, -107, 59, 72, 88, 124, 137, 188, 260, 268, 273, 288, 305, 313, 406, 418, 433, 456], "ζ = 1/3*": [-148, -148, 41, 89, 89, 128, 128, 188, 285, 287, 287, 289, 289, 307, 402, 423, 433, 433], "ζ = 1/2": [-194, -113, -59, 107, 115, 182, 184, 188, 193, 209, 253, 317, 339, 346, 403, 419, 422, 451]}, "(0, 0, ζ)": {"ζ = 0": [0, 0, 0, 85, 150, 150, 174, 174, 186, 186, 227, 298, 338, 365, 405, 405, 426, 426], "ζ = 1/8*": [27, 27, 32, 87, 146, 146, 175, 175, 186, 186, 229, 295, 340, 365, 406, 406, 426, 426], "ζ = 1/4": [54, 54, 59, 91, 136, 136, 176, 176, 185, 185, 235, 285, 344, 362, 408, 408, 424, 424], "ζ = 3/8*": [79, 79, 79, 93, 121, 121, 179, 179, 184, 184, 245, 272, 349, 359, 412, 412, 420, 420], "ζ = 1/2": [90, 90, 101, 101, 101, 101, 181, 181, 181, 181, 258, 258, 355, 355, 416, 416, 416, 416]}}, "density_of_states": {"bin_width_cm-1": 40, "percent_of_modes": [1, 5, 10, 5, 9, 8, 11, 8, 7, 0, 17, 4, 1, 0], "percent_imaginary": 13.4}, "mean_frequency_cm-1": null, "zero_point_energy_meV_per_atom": null, "vibrational_entropy_J_per_K_mol_atoms": null, "isochoric_heat_capacity_J_per_K_mol_atoms": null}, "measured": ["Measured on CaF2 (fluorite, Fm-3m): highest zone-centre phonon 323 cm⁻¹ (single crystal, 300 K, Raman spectroscopy).", "Measured on CaF2 (fluorite, Fm-3m): zone-centre LO phonon 473 cm⁻¹.", "Measured on CaF2 (Fm-3m): zone-centre LO phonon 463 cm⁻¹ (infrared absorption)."], "structure": {"cell": {"a": 3.861, "c": 5.579}, "sites": [["Ca", "2c", "1/3", "2/3", 0.25], ["F", "2a", 0, 0, 0], ["F", "2d", "1/3", "2/3", 0.75]], "relaxed_in": "r²SCAN", "starting_structure": "a calculated one from the Materials Cloud three-dimensional crystals database, as copied in the data set Massive Atomic Diversity"}, "ground_state": {"method": "r²SCAN", "program": "our DFT code", "energy_above_hull_meV_per_atom": 191, "magnetic_order": "none"}, "notes_on_the_results": {"notes": ["There are imaginary modes at 10 of the 12 wavevectors that were calculated. The lowest calculated mode is 194i cm⁻¹ at M. It has 100% of its kinetic energy on F. F moves furthest. So the crystal would distort at 0 K, unless zero-point motion prevents it. Heat can make such a structure stable, which harmonic phonons can't show.", "The sums over the modes don't count as values, since they need every mode to be real. With every imaginary mode, which is 13.4% of all, taken as a real one of the same size, the sums over the zone give a mean frequency of 242 cm⁻¹, a zero-point energy of 45.0 meV per atom, and at 298 K an entropy of 27.2 and a heat capacity of 21.8 J/(K·mol of atoms). The lowest gap in the spectrum runs from 365 to 402 cm⁻¹.", "The remaining notes are on the crystal's structure and ground state.", "The crystal lies 191 meV per atom above another structure of this formula, a measured one (COD 2300449) in space group Fm-3m."]}, "run_times": {"this_property": ["Our DFT code, r²SCAN single point, 16 runs: from 5 s (6 atoms, 192 k-points) to 15 s (12 atoms, 96 k-points) on 4 vCPUs (AMD EPYC), summing to 3.1 min.", "Our DFT code, r²SCAN single point, 28 runs (24 atoms, 48 k-points): 8 to 15 s each on 16 vCPUs (AMD EPYC), summing to 5.2 min.", "Our DFT code, r²SCAN DFPT permittivity and Born charges with their ground state (6 atoms, 144 k-points, further k-points of its own for the field's response): 9 s on 4 vCPUs (AMD EPYC).", "phonopy, phonon spectrum and thermal properties from given force constants (6 atoms): 2 s on 4 vCPUs (AMD EPYC).", "phonopy, phonon density of states from given force constants (6 atoms): 2 s on 4 vCPUs (Intel Xeon).", "phonopy, phonon dispersion from given force constants (6 atoms): 1 s on 4 vCPUs (Intel Xeon).", "Together these used 96 vCPU-minutes."]}}